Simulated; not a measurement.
{"material": "amorphous SiO₂/largely crystalline HfO₂ with an oxide layer of 50% B and 50% Y", "family": "dipole layers between amorphous silica and largely crystalline hafnia", "design": {"dopant": "B", "codopant": "Y", "share": 50}, "added_cations_1e14_per_cm2": {"B": 3.63, "Y": 3.63}, "method": "Learned potentials made this structure. NEP89 quenched the two films, and PET-MAD relaxed them, and then, with every mass set to 25 u, melted the middle of the stack at 5000 K, held it at 3200 K for 4.5 ps, cooled it to 1400 K in 9 ps and then to 100 K, and relaxed it. r²SCAN at 500 eV (PAW, Γ point, dipole correction) then relaxed it for up to 12 steps, towards 0.12 eV/Å. Atoms tagged 0 stayed where the potentials put them, and those tagged 2 moved as one body. The undoped stacks' and crystalline oxides' values were calculated beforehand in the DFT code, with the same PAW files. A threshold shift is the vacuum step of a blank, which is the same stack with a layer of HfO₂, less this stack's.", "check_against_measurements": "This method missed its check: for six elements, differences between mean shifts were 0.32 V off, where 0.25 was allowed and predicting no change gives 0.44. That supports a large change's direction, and not its size. The other quantities are unchecked. No measured shift was compared for B. Measured with Y alone, in other stacks: −0.14 V for 0.1 nm of its oxide, and −0.22 V for 0.7 nm (Zheng et al., IEEE Transactions on Electron Devices, 2022).", "limits": "There is no silicon channel, gate metal or fixed charge, and the layer was put at the interface by hand. The potentials have no explicit long-range electrostatics. PET-MAD's energies favour large dipoles more than r²SCAN's do, so it probably exaggerates differences between layers. The slab's free faces can set its gap. The melt's height is fixed by an assumed volume for each oxide, which the added thickness mostly repeats.", "note": "This is one small glass. Its step scatters from glass to glass by 0.6 to 1.2 V, depending on the layer, so only the mean of many is a prediction. A state's shares are as the DFT code divides it among the atoms, and another division would give other shares.", "zero_of_the_shifts": "The blank only adds HfO₂ to HfO₂, which should shift nothing, yet its vacuum step lies 0.26 ± 0.05 V from that of the stack with no layer, for an unknown cause. So the zero of these shifts is unsure by about that much, and those from the blank were mostly more negative than the measured ones. This layer's mean shift is negative from the blank and positive from the stack with no layer, so the calculation doesn't show which way it moves a threshold.", "threshold_shift_of_all_cells_V": {"mean": -0.194, "standard_error": 0.08, "cells": 128, "mean_from_the_stack_with_no_layer": 0.071}, "r2SCAN": {"vacuum_step_hafnia_less_silica_eV": -2.174, "slab_gap_eV": 3.461, "highest_filled_state_shares": {"O": 0.94, "Si": 0.01, "Hf": 0.0, "Y": 0.03, "B": 0.02}, "lowest_empty_state_shares": {"O": 0.41, "Si": 0.0, "Hf": 0.59, "Y": 0.0, "B": 0.0}, "threshold_shift_V": 0.879, "largest_force_left_eV_per_angstrom": 0.077, "dopants": {"B": {"effective_coordination_number": 3.14, "oxygen_bond_angstrom": 1.391, "share_of_its_oxygens_on_Si": 0.33, "share_of_its_oxygens_on_Hf": 0.25}, "Y": {"effective_coordination_number": 4.86, "oxygen_bond_angstrom": 2.241, "share_of_its_oxygens_on_Si": 0.31, "share_of_its_oxygens_on_Hf": 0.38}}, "Si_O_Si_bridges": 44, "oxygens_on_one_Si": 8, "O_O_bonds": 0}, "structure_from_the_learned_potentials": {"cell_angstrom": [10.5, 10.5, 29.0], "elements": "O O Si O O O O Si O O O Si O O O Si O Si Si O O O O O O O Si O Si Si O O O Si O O Si O Si O Si O O O O Si O O Si O Si O O O O Si O O Si O O Si Si O O Si Si O Si Si O O O O Hf O O O O O O O O O Hf Hf O Hf Hf O O Hf O Hf O O O Hf O Hf Hf O O O O O O Hf Hf O O O Hf Hf O O Hf O Hf O O Hf O O O Hf O O O O Hf Hf O Hf O O O Hf O O O O Hf Hf O O Y O Y O Y O O O O B Y O B B O O B O", "tags": "10001001100001100100101100100110101011111001100111110011100001001111001122121112221222121112211211212121222122111212121122221221111222112111212111111111111111111111", "positions_angstrom": [[6.54, 9.152, 9.927], [10.329, 9.98, 5.509], [3.38, 1.358, 6.212], [6.757, 5.049, 8.406], [0.865, 9.216, 9.91], [6.169, 8.656, 5.708], [4.841, 9.188, 7.891], [4.154, 7.553, 11.049], [6.164, 7.798, 14.886], [3.032, 5.545, 5.284], [8.821, 7.913, 5.585], [7.364, 7.682, 6.252], [7.902, 3.769, 6.437], [9.75, 9.374, 14.598], [4.261, 1.141, 12.355], [0.332, 0.782, 6.327], [10.494, 8.426, 7.617], [4.134, 2.065, 9.23], [10.331, 9.633, 8.706], [9.469, 2.91, 8.433], [9.015, 4.733, 10.257], [4.723, 3.605, 9.033], [4.576, 6.283, 9.994], [5.231, 0.881, 9.532], [10.488, 4.592, 6.729], [1.016, 7.548, 5.318], [10.082, 3.722, 9.693], [3.54, 8.05, 5.946], [9.413, 3.357, 6.872], [6.303, 8.371, 13.369], [10.003, 2.774, 13.61], [0.295, 0.471, 7.931], [2.938, 1.878, 10.336], [10.304, 8.426, 5.987], [7.972, 7.034, 10.384], [1.853, 0.997, 5.891], [1.386, 8.786, 11.396], [7.927, 8.29, 13.034], [5.218, 0.885, 13.633], [6.909, 0.796, 15.585], [2.775, 1.134, 11.783], [9.912, 2.078, 6.005], [6.963, 6.157, 5.948], [6.458, 4.806, 10.89], [0.881, 4.572, 9.198], [3.625, 4.202, 6.05], [1.872, 6.428, 7.449], [5.282, 7.614, 12.273], [7.765, 8.288, 9.382], [4.106, 9.021, 10.315], [5.545, 4.959, 9.573], [0.004, 2.684, 10.871], [3.558, 1.579, 7.819], [3.666, 2.724, 5.36], [6.236, 2.137, 13.791], [5.173, 9.76, 9.37], [5.826, 9.921, 13.393], [4.324, 0.111, 5.745], [2.386, 6.914, 5.965], [5.187, 4.408, 6.417], [7.48, 7.823, 7.852], [9.485, 8.083, 13.548], [4.714, 9.126, 6.29], [2.556, 3.998, 7.273], [0.106, 8.337, 12.336], [0.486, 3.047, 12.359], [7.908, 5.54, 11.103], [1.819, 2.118, 12.738], [6.7, 4.818, 6.794], [1.29, 4.928, 7.685], [1.033, 4.583, 12.436], [8.88, 9.478, 9.35], [6.44, 5.733, 23.652], [1.19, 8.487, 21.891], [3.178, 3.335, 18.413], [1.182, 5.76, 21.7], [8.23, 7.451, 17.724], [10.15, 1.74, 19.557], [5.423, 2.66, 16.037], [4.694, 8.489, 21.88], [4.693, 0.514, 21.695], [6.44, 0.483, 23.647], [10.268, 2.604, 16.601], [2.938, 5.735, 23.646], [9.943, 9.607, 22.189], [8.188, 1.77, 23.284], [2.944, 4.55, 20.087], [8.189, 7.019, 23.282], [1.176, 0.419, 19.642], [5.09, 2.307, 18.671], [1.284, 4.28, 18.152], [4.69, 1.772, 23.278], [4.689, 3.238, 21.889], [4.643, 0.533, 19.48], [6.476, 4.708, 19.994], [9.94, 8.172, 23.716], [8.232, 5.4, 12.652], [8.302, 0.573, 19.466], [6.438, 8.175, 23.704], [4.7, 5.871, 19.637], [4.69, 7.024, 23.273], [8.859, 10.15, 17.762], [6.438, 2.924, 23.713], [7.911, 2.228, 18.376], [1.186, 3.235, 21.889], [9.937, 5.73, 23.652], [8.196, 8.484, 21.891], [9.93, 8.414, 18.261], [9.935, 4.354, 22.182], [9.937, 2.922, 23.709], [2.985, 7.051, 19.591], [8.356, 4.712, 18.011], [8.027, 6.098, 19.415], [2.936, 4.355, 22.182], [9.892, 9.698, 20.04], [2.943, 8.174, 23.703], [2.927, 8.529, 18.202], [9.943, 0.482, 23.661], [9.812, 3.34, 18.379], [3.948, 7.316, 16.885], [2.937, 2.924, 23.709], [2.943, 9.607, 22.178], [8.196, 0.508, 21.704], [4.691, 5.759, 21.696], [1.198, 9.667, 18.076], [1.188, 1.771, 23.281], [2.944, 0.483, 23.646], [4.605, 4.697, 18.018], [4.39, 9.846, 17.953], [6.467, 5.418, 16.449], [6.505, 3.652, 17.542], [6.44, 4.356, 22.183], [8.186, 3.231, 21.889], [1.187, 7.021, 23.28], [10.011, 4.568, 20.057], [6.494, 10.272, 19.954], [8.187, 5.758, 21.7], [1.16, 5.843, 19.525], [0.982, 4.65, 14.848], [2.93, 9.738, 20.077], [1.185, 0.512, 21.7], [9.883, 7.045, 19.732], [6.446, 9.607, 22.178], [6.085, 7.232, 16.76], [3.119, 2.527, 16.494], [1.076, 7.11, 17.786], [8.989, 4.692, 14.458], [4.077, 1.084, 14.875], [8.939, 0.896, 15.92], [9.811, 6.773, 14.433], [1.363, 2.395, 15.129], [2.614, 5.899, 13.731], [2.536, 7.592, 11.44], [2.048, 10.197, 11.935], [2.693, 1.686, 19.396], [1.584, 5.077, 13.614], [1.974, 6.664, 15.625], [7.677, 3.077, 15.642], [0.574, 9.617, 15.072], [4.234, 2.041, 15.829], [6.128, 7.082, 18.985], [1.482, 8.666, 15.288], [6.665, 2.121, 15.168], [0.715, 0.417, 15.405]]}, "structure_after_r2SCAN": {"cell_angstrom": [10.5, 10.5, 29.0], "elements": "O O Si O O O O Si O O O Si O O O Si O Si Si O O O O O O O Si O Si Si O O O Si O O Si O Si O Si O O O O Si O O Si O Si O O O O Si O O Si O O Si Si O O Si Si O Si Si O O O O Hf O O O O O O O O O Hf Hf O Hf Hf O O Hf O Hf O O O Hf O Hf Hf O O O O O O Hf Hf O O O Hf Hf O O Hf O Hf O O Hf O O O Hf O O O O Hf Hf O Hf O O O Hf O O O O Hf Hf O O Y O Y O Y O O O O B Y O B B O O B O", "tags": "10001001100001100100101100100110101011111001100111110011100001001111001122121112221222121112211211212121222122111212121122221221111222112111212111111111111111111111", "positions_angstrom": [[6.558, 9.184, 9.907], [10.329, 9.98, 5.509], [3.38, 1.358, 6.212], [6.757, 5.049, 8.406], [0.935, 9.258, 9.849], [6.169, 8.656, 5.708], [4.841, 9.188, 7.891], [4.195, 7.574, 10.982], [6.283, 7.983, 14.706], [3.032, 5.545, 5.284], [8.821, 7.913, 5.585], [7.364, 7.682, 6.252], [7.902, 3.769, 6.437], [9.877, 9.536, 14.394], [4.294, 1.234, 12.225], [0.332, 0.782, 6.327], [10.494, 8.426, 7.617], [4.139, 2.075, 9.21], [10.331, 9.633, 8.706], [9.469, 2.91, 8.433], [9.019, 4.727, 10.281], [4.723, 3.605, 9.033], [4.606, 6.302, 9.944], [5.25, 0.907, 9.511], [10.488, 4.592, 6.729], [1.016, 7.548, 5.318], [10.076, 3.727, 9.679], [3.54, 8.05, 5.946], [9.413, 3.357, 6.872], [6.406, 8.476, 13.17], [10.047, 2.83, 13.545], [0.295, 0.471, 7.931], [2.9, 1.886, 10.262], [10.304, 8.426, 5.987], [7.943, 7.025, 10.36], [1.853, 0.997, 5.891], [1.457, 8.817, 11.315], [8.029, 8.392, 12.866], [5.323, 0.967, 13.434], [7.034, 0.894, 15.389], [2.79, 1.164, 11.71], [9.912, 2.078, 6.005], [6.963, 6.157, 5.948], [6.456, 4.8, 10.888], [0.873, 4.582, 9.196], [3.625, 4.202, 6.05], [1.872, 6.428, 7.449], [5.356, 7.649, 12.175], [7.767, 8.289, 9.374], [4.127, 9.063, 10.297], [5.554, 4.957, 9.564], [-0.007, 2.649, 10.821], [3.558, 1.579, 7.819], [3.666, 2.724, 5.36], [6.339, 2.22, 13.585], [5.194, 9.789, 9.348], [5.943, 10.025, 13.123], [4.324, 0.111, 5.745], [2.386, 6.914, 5.965], [5.187, 4.408, 6.417], [7.48, 7.823, 7.852], [9.564, 8.189, 13.424], [4.714, 9.126, 6.29], [2.556, 3.998, 7.273], [0.172, 8.344, 12.216], [0.507, 3.068, 12.273], [7.9, 5.546, 11.093], [1.853, 2.164, 12.661], [6.7, 4.818, 6.794], [1.29, 4.928, 7.685], [1.06, 4.604, 12.287], [8.905, 9.453, 9.386], [6.671, 5.862, 23.376], [1.421, 8.616, 21.616], [3.388, 3.442, 18.188], [1.413, 5.888, 21.424], [8.406, 7.609, 17.495], [10.378, 1.847, 19.283], [5.554, 2.768, 15.814], [4.925, 8.618, 21.604], [4.924, 0.642, 21.419], [6.672, 0.612, 23.372], [10.381, 2.769, 16.36], [3.169, 5.863, 23.37], [10.174, 9.736, 21.913], [8.419, 1.899, 23.009], [3.168, 4.674, 19.828], [8.42, 7.148, 23.006], [1.399, 0.533, 19.371], [5.297, 2.421, 18.426], [1.498, 4.391, 17.902], [4.921, 1.9, 23.003], [4.92, 3.366, 21.614], [4.873, 0.634, 19.203], [6.694, 4.844, 19.714], [10.171, 8.3, 23.441], [8.237, 5.479, 12.644], [8.527, 0.694, 19.176], [6.669, 8.303, 23.428], [4.905, 5.991, 19.366], [4.921, 7.152, 22.998], [9.082, 10.301, 17.476], [6.669, 3.053, 23.437], [8.104, 2.386, 18.184], [1.417, 3.363, 21.613], [10.168, 5.858, 23.376], [8.427, 8.612, 21.616], [10.138, 8.548, 17.97], [10.166, 4.482, 21.906], [10.168, 3.051, 23.434], [3.189, 7.166, 19.317], [8.577, 4.858, 17.734], [8.236, 6.24, 19.134], [3.168, 4.484, 21.906], [10.117, 9.811, 19.761], [3.174, 8.302, 23.427], [3.136, 8.653, 17.932], [10.174, 0.61, 23.385], [9.999, 3.467, 18.152], [4.123, 7.413, 16.637], [3.168, 3.052, 23.433], [3.174, 9.735, 21.902], [8.426, 0.637, 21.428], [4.922, 5.888, 21.42], [1.421, 9.798, 17.801], [1.419, 1.899, 23.005], [3.175, 0.611, 23.37], [4.801, 4.806, 17.757], [4.63, 9.942, 17.682], [6.677, 5.575, 16.236], [6.695, 3.779, 17.291], [6.671, 4.484, 21.908], [8.417, 3.359, 21.613], [1.418, 7.15, 23.005], [10.226, 4.706, 19.798], [6.723, 10.383, 19.684], [8.418, 5.887, 21.424], [1.37, 5.973, 19.239], [1.099, 4.784, 14.678], [3.158, 9.842, 19.798], [1.416, 0.641, 21.424], [10.098, 7.173, 19.441], [6.678, 9.735, 21.902], [6.259, 7.385, 16.547], [3.268, 2.596, 16.303], [1.283, 7.236, 17.513], [9.101, 4.812, 14.405], [4.231, 1.122, 14.725], [9.084, 1.06, 15.601], [9.866, 6.921, 14.375], [1.504, 2.539, 14.978], [2.737, 5.927, 13.476], [2.583, 7.613, 11.367], [2.087, 10.226, 11.904], [2.925, 1.789, 19.167], [1.674, 5.138, 13.415], [2.162, 6.801, 15.348], [7.787, 3.173, 15.442], [0.718, 9.762, 14.846], [4.38, 2.111, 15.638], [6.311, 7.232, 18.755], [1.62, 8.791, 15.013], [6.76, 2.21, 14.968], [0.878, 0.55, 15.216]]}, "run_times": ["melt and quench of 2 cells with the learned potential PET-MAD, 64 runs (164 atoms): 2,114 to 5,485 s each on 4 vCPUs (AMD EPYC, Intel Xeon).", "r²SCAN relaxation, 128 runs (164 atoms): 118 to 1,173 s each on 16 vCPUs (AMD EPYC, Intel Xeon).", "HSE06 single point, 4 runs (164 atoms): 602 to 1,145 s each on 16 vCPUs (Intel Xeon)."]}